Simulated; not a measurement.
{"formula": "Zr2RuPdSb2", "space_group": "I-42d", "property": "refractive index and optical absorption", "method": {"name": "r²SCAN by independent particles, moved to HSE06's gap, without excitons, local fields, phonons or spin–orbit coupling", "program": "dft", "known_error": "In our tests on 54 crystals with direct gaps over 1.2 eV, it missed the refractive index measured below the gap by 3% on average, while Abbe numbers were about a quarter too high, and absorption near the edge was often only half the measured."}, "notes": ["If p, d or f levels of Sb form a band edge, spin–orbit coupling mixes them, which can brighten a weak or forbidden transition, though not one that parity forbids.", "The onsets share the error of HSE06's gap. In our tests on 13 compounds of Ru, Rh or Os without moments, to which it gave under 2.3 eV, HSE06's gap was always wider than the measured one, by 0.35 eV on average.", "Coordinates of k are in the reciprocal axes of the conventional cell."], "caution": "Some of these results are doubtful; see the notes after them.", "structure": {"cell": {"a": 6.336, "c": 12.638}, "sites": [["Zr", "8d", 0.2443, 0.25, 0.125], ["Ru", "4a", 0, 0, 0], ["Pd", "4b", 0, 0, 0.5], ["Sb", "8d", 0.7559, 0.25, 0.125]], "relaxed_in": "r²SCAN", "starting_structure": "a calculated one from the Open Quantum Materials Database"}, "values": {"refractive_index_at_long_wavelengths": 3.98, "electronic_permittivity": 15.9, "refractive_index_at_589_nm": 5.49, "refractive_index_at_589_nm_by_polarisation": {"across c": 5.43, "along c": 5.59}, "birefringence_at_long_wavelengths": 0.022, "birefringence_at_589_nm": 0.154, "abbe_number": null, "onset_of_direct_absorption_at_1_per_μm_eV": 1.82, "onset_above_band_gap_eV": 0.63, "onset_of_direct_absorption_at_10_per_μm_eV": 2.15, "direct_absorption_at_589_nm_per_μm": 7.4, "efficiency_of_an_ideal_solar_cell_0.5_μm_thick_by_direct_absorption_percent": 17.9}, "ground_state": {"method": "r²SCAN", "program": "dft", "energy_above_hull_meV_per_atom": 0, "magnetic_order": "none"}, "notes_on_the_results": {"notes": ["Every transition is moved up by 0.24 eV, which makes the least direct gap 1.47 eV, as in HSE06. The band gap in HSE06 is 1.18 eV, and without phonons nothing is absorbed between the two.", "The transition across r²SCAN's least direct gap, at a point near k = (0.08, 0, 0.29), is weak: its Kane energy 2|p|²/m is 0.02 eV, as a mean over polarisations (0.03 across c and 0.00 along c). The first transition at that point whose mean Kane energy is 1 eV or more lies 0.76 eV higher.", "Direct absorption that is under 1 per μm, but can still matter in a thick piece, begins at the least direct gap of 1.47 eV.", "The polarisations' onsets lie close together: their spread, from where one reaches 1 per μm to where all do, is 0.01 eV.", "Up to 8 eV, the mean ε₂, smoothed, has a peak of 28 at 2.7 eV.", "Light of 589 nm lies above the direct gap, so the index there is the real part of a complex one, which we haven't tested and which can change fast with the wavelength. The mean index rises by 1.1932 from 656 to 486 nm, for an Abbe number of 3.8, which doesn't count, since the crystal absorbs at or near those wavelengths.", "Sunlight (AM1.5G) offers 40.8 mA/cm² above the band gap of 1.18 eV, of which a film 500 nm thick on a mirror, with no reflection at its front, absorbs 22.2 by direct transitions. With only the radiative loss of a perfect absorber with that gap, a film's efficiency would be 17.9%.", "Spin–orbit coupling, which is left out, narrows the least direct gap by 0.05 eV, and may move the onsets by as much.", "The remaining notes are on the crystal's structure and ground state.", "Without spin–orbit coupling, a narrow gap in r²SCAN of a compound of Sb, Te, Hg or Tl can be too wide as well as too narrow."]}, "run_times": {"this_property": ["HSE06 single point with band energies (12 atoms, 75 k-points, bands at 8 k-points): 82 s on 16 vCPUs (AMD EPYC).", "r²SCAN single point with independent-particle optics, 2 runs (12 atoms, 147 k-points): 36 s (1 k-point for the optics, 58 empty bands) and 10 min (89 empty bands) on 4 vCPUs (AMD EPYC).", "Together these used 66 vCPU-minutes."]}}